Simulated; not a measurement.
{"formula": "Pb5Bi17O23(PO4)5", "space_group": "Cm", "property": "electric field gradients and quadrupole couplings", "method": {"name": "r²SCAN", "program": "dft", "known_error": "In our tests on 74 crystals, 83 quadrupole couplings of various elements lay typically 10% from the measured ones, and within 25% four times in five, though small ones can be far off."}, "notes": ["The gradients are for atoms at rest. Vzz is the tensor's principal value of largest size. A coupling is the size of eQVzz/h, for the isotope's tabulated quadrupole moment Q (Stone, IAEA, INDC(NDS)-0833, 2021, and for Bi arXiv:2503.19488). A site's number counts its element's sites in the structure's order. The gradients are calculated with harder PAW data than usual, which can change the gradients at elements other than Bi by about a tenth.", "Spin–orbit coupling is left out, which can move the gradients at and beside Pb and Bi. In our tests it moved some heavy elements' by next to nothing, and Bi's in Bi₂Se₃ by over half.", "The remaining notes are on the crystal's structure and ground state.", "With spin–orbit coupling a gap in r²SCAN is usually too narrow, so it needn't be nearer the real one than the gap without."], "caution": "Some of these results are doubtful; see the notes after them.", "values": {"sites": {"Pb1": {"Vzz_1e21_V_per_m2": 7.32, "asymmetry": 0.99}, "Pb2": {"Vzz_1e21_V_per_m2": 17.5, "asymmetry": 0.97}, "Pb3": {"Vzz_1e21_V_per_m2": -32.8, "asymmetry": 0.26}, "Pb4": {"Vzz_1e21_V_per_m2": -24.7, "asymmetry": 0.94}, "Bi1": {"Vzz_1e21_V_per_m2": -52.8, "asymmetry": 0.01, "Vzz_axis": "at 39° to its shortest bond (to O)", "isotope": "209Bi", "quadrupole_coupling_size_MHz": 539, "highest_NQR_line_MHz": 89.8}, "Bi2": {"Vzz_1e21_V_per_m2": -91.3, "asymmetry": 0.01, "Vzz_axis": "towards a neighbouring O", "isotope": "209Bi", "quadrupole_coupling_size_MHz": 932, "highest_NQR_line_MHz": 155}, "Bi3": {"Vzz_1e21_V_per_m2": -62.5, "asymmetry": 0.1, "Vzz_axis": "at 49° to its shortest bond (to O)", "isotope": "209Bi", "quadrupole_coupling_size_MHz": 638, "highest_NQR_line_MHz": 106}, "Bi4": {"Vzz_1e21_V_per_m2": -68.2, "asymmetry": 0.01, "Vzz_axis": "at 35° to its shortest bond (to O)", "isotope": "209Bi", "quadrupole_coupling_size_MHz": 696, "highest_NQR_line_MHz": 116}, "Bi5": {"Vzz_1e21_V_per_m2": -68.0, "asymmetry": 0.12, "Vzz_axis": "at 40° to its shortest bond (to O)", "isotope": "209Bi", "quadrupole_coupling_size_MHz": 694, "highest_NQR_line_MHz": 115}, "Bi6": {"Vzz_1e21_V_per_m2": -68.9, "asymmetry": 0.23, "Vzz_axis": "at 14° to its shortest bond (to O)", "isotope": "209Bi", "quadrupole_coupling_size_MHz": 703, "highest_NQR_line_MHz": 117}, "Bi7": {"Vzz_1e21_V_per_m2": -60.8, "asymmetry": 0.12, "Vzz_axis": "at 43° to its shortest bond (to O)", "isotope": "209Bi", "quadrupole_coupling_size_MHz": 620, "highest_NQR_line_MHz": 103}, "Bi8": {"Vzz_1e21_V_per_m2": -69.8, "asymmetry": 0.66, "Vzz_axis": "at 17° to its shortest bond (to O)", "isotope": "209Bi", "quadrupole_coupling_size_MHz": 712, "highest_NQR_line_MHz": 114}, "Bi9": {"Vzz_1e21_V_per_m2": -53.0, "asymmetry": 0.21, "Vzz_axis": "towards a neighbouring O", "isotope": "209Bi", "quadrupole_coupling_size_MHz": 541, "highest_NQR_line_MHz": 89.8}, "Bi10": {"Vzz_1e21_V_per_m2": -62.0, "asymmetry": 0.26, "Vzz_axis": "at 32° to its shortest bond (to O)", "isotope": "209Bi", "quadrupole_coupling_size_MHz": 633, "highest_NQR_line_MHz": 105}, "Bi11": {"Vzz_1e21_V_per_m2": -70.9, "asymmetry": 0.05, "Vzz_axis": "at 31° to its shortest bond (to O)", "isotope": "209Bi", "quadrupole_coupling_size_MHz": 723, "highest_NQR_line_MHz": 121}, "P1": {"Vzz_1e21_V_per_m2": -1.08, "asymmetry": 0.65}, "P2": {"Vzz_1e21_V_per_m2": 2.13, "asymmetry": 0.36}, "P3": {"Vzz_1e21_V_per_m2": 3.09, "asymmetry": 0.27}, "O1": {"Vzz_1e21_V_per_m2": 6.57, "asymmetry": 0.03, "isotope": "17O", "quadrupole_coupling_size_MHz": 4.07, "highest_NQR_line_MHz": 1.22}, "O2": {"Vzz_1e21_V_per_m2": -6.31, "asymmetry": 0.76, "isotope": "17O", "quadrupole_coupling_size_MHz": 3.9, "highest_NQR_line_MHz": 1.07}, "O3": {"Vzz_1e21_V_per_m2": 8.04, "asymmetry": 0.11, "isotope": "17O", "quadrupole_coupling_size_MHz": 4.98, "highest_NQR_line_MHz": 1.49}, "O4": {"Vzz_1e21_V_per_m2": -6.9, "asymmetry": 0.92, "isotope": "17O", "quadrupole_coupling_size_MHz": 4.27, "highest_NQR_line_MHz": 1.14}, "O5": {"Vzz_1e21_V_per_m2": 8.07, "asymmetry": 0.06, "isotope": "17O", "quadrupole_coupling_size_MHz": 4.99, "highest_NQR_line_MHz": 1.5}, "O6": {"Vzz_1e21_V_per_m2": -6.51, "asymmetry": 0.54, "isotope": "17O", "quadrupole_coupling_size_MHz": 4.03, "highest_NQR_line_MHz": 1.15}, "O7": {"Vzz_1e21_V_per_m2": 5.94, "asymmetry": 0.45, "isotope": "17O", "quadrupole_coupling_size_MHz": 3.67, "highest_NQR_line_MHz": 1.06}, "O8": {"Vzz_1e21_V_per_m2": 8.0, "asymmetry": 0.22, "isotope": "17O", "quadrupole_coupling_size_MHz": 4.95, "highest_NQR_line_MHz": 1.47}, "O9": {"Vzz_1e21_V_per_m2": -7.96, "asymmetry": 0.82, "isotope": "17O", "quadrupole_coupling_size_MHz": 4.93, "highest_NQR_line_MHz": 1.34}, "O10": {"Vzz_1e21_V_per_m2": 8.15, "asymmetry": 0.29, "isotope": "17O", "quadrupole_coupling_size_MHz": 5.04, "highest_NQR_line_MHz": 1.49}, "O11": {"Vzz_1e21_V_per_m2": 7.81, "asymmetry": 0.22, "isotope": "17O", "quadrupole_coupling_size_MHz": 4.84, "highest_NQR_line_MHz": 1.44}, "O12": {"Vzz_1e21_V_per_m2": 8.27, "asymmetry": 0.33, "isotope": "17O", "quadrupole_coupling_size_MHz": 5.12, "highest_NQR_line_MHz": 1.5}, "O13": {"Vzz_1e21_V_per_m2": 8.47, "asymmetry": 0.15, "isotope": "17O", "quadrupole_coupling_size_MHz": 5.25, "highest_NQR_line_MHz": 1.57}, "O14": {"Vzz_1e21_V_per_m2": 5.78, "asymmetry": 0.95, "isotope": "17O", "quadrupole_coupling_size_MHz": 3.58, "highest_NQR_line_MHz": 0.954}, "O15": {"Vzz_1e21_V_per_m2": -6.18, "asymmetry": 0.49, "isotope": "17O", "quadrupole_coupling_size_MHz": 3.82, "highest_NQR_line_MHz": 1.1}, "O16": {"Vzz_1e21_V_per_m2": 7.95, "asymmetry": 0.6, "isotope": "17O", "quadrupole_coupling_size_MHz": 4.92, "highest_NQR_line_MHz": 1.39}, "O17": {"Vzz_1e21_V_per_m2": 7.75, "asymmetry": 0.06, "isotope": "17O", "quadrupole_coupling_size_MHz": 4.79, "highest_NQR_line_MHz": 1.44}, "O18": {"Vzz_1e21_V_per_m2": 8.42, "asymmetry": 0.33, "isotope": "17O", "quadrupole_coupling_size_MHz": 5.21, "highest_NQR_line_MHz": 1.53}, "O19": {"Vzz_1e21_V_per_m2": 7.3, "asymmetry": 0.43, "isotope": "17O", "quadrupole_coupling_size_MHz": 4.52, "highest_NQR_line_MHz": 1.31}, "O20": {"Vzz_1e21_V_per_m2": -4.84, "asymmetry": 0.8, "isotope": "17O", "quadrupole_coupling_size_MHz": 3.0, "highest_NQR_line_MHz": 0.819}, "O21": {"Vzz_1e21_V_per_m2": 7.55, "asymmetry": 0.9, "isotope": "17O", "quadrupole_coupling_size_MHz": 4.67, "highest_NQR_line_MHz": 1.26}, "O22": {"Vzz_1e21_V_per_m2": 9.41, "asymmetry": 0.26, "isotope": "17O", "quadrupole_coupling_size_MHz": 5.83, "highest_NQR_line_MHz": 1.73}, "O23": {"Vzz_1e21_V_per_m2": 7.43, "asymmetry": 0.63, "isotope": "17O", "quadrupole_coupling_size_MHz": 4.6, "highest_NQR_line_MHz": 1.29}, "O24": {"Vzz_1e21_V_per_m2": 7.76, "asymmetry": 0.39, "isotope": "17O", "quadrupole_coupling_size_MHz": 4.8, "highest_NQR_line_MHz": 1.4}}}, "structure": {"cell": {"a": 15.909, "b": 16.577, "c": 11.402, "beta": 133.15}, "sites": [["Pb", "2a", 0, 0, 0], ["Pb", "2a", 0.0103, 0, 0.6777], ["Pb", "2a", 0.3492, 0, 0.3387], ["Pb", "4b", 0.3495, 0.3315, 0.6906], ["Bi", "2a", 0.0179, 0, 0.3493], ["Bi", "2a", 0.3429, 0, 0.0021], ["Bi", "2a", 0.3667, 0, 0.682], ["Bi", "2a", 0.6887, 0, 0.6781], ["Bi", "2a", 0.705, 0, 0.3804], ["Bi", "4b", 0.0327, 0.3299, 0.6779], ["Bi", "4b", 0.0402, 0.3222, 0.0323], ["Bi", "4b", 0.1798, 0.1449, 0.0158], ["Bi", "4b", 0.1935, 0.1547, 0.3667], ["Bi", "4b", 0.3605, 0.3243, 0.3601], ["Bi", "4b", 0.3657, 0.3303, 0.0312], ["P", "2a", 0.6957, 0, 0.0472], ["P", "4b", 0.0054, 0.3422, 0.3241], ["P", "4b", 0.1927, 0.1534, 0.7077], ["O", "2a", 0.1925, 0, 0.4543], ["O", "2a", 0.2338, 0, 0.0428], ["O", "2a", 0.5934, 0, 0.8627], ["O", "2a", 0.7937, 0, 0.6286], ["O", "2a", 0.811, 0, 0.0895], ["O", "4b", 0.012, 0.0936, 0.2102], ["O", "4b", 0.0175, 0.0934, 0.841], ["O", "4b", 0.0281, 0.2687, 0.2669], ["O", "4b", 0.0629, 0.2788, 0.8821], ["O", "4b", 0.0787, 0.131, 0.5387], ["O", "4b", 0.114, 0.3939, 0.4447], ["O", "4b", 0.1893, 0.2392, 0.7568], ["O", "4b", 0.1912, 0.4242, 0.1233], ["O", "4b", 0.1961, 0.0899, 0.208], ["O", "4b", 0.1963, 0.2594, 0.2253], ["O", "4b", 0.2057, 0.0948, 0.829], ["O", "4b", 0.2965, 0.1412, 0.7255], ["O", "4b", 0.3077, 0.411, 0.8448], ["O", "4b", 0.3339, 0.4113, 0.4705], ["O", "4b", 0.3783, 0.0898, 0.5592], ["O", "4b", 0.4078, 0.2588, 0.5558], ["O", "4b", 0.4108, 0.1061, 0.1718], ["O", "4b", 0.4614, 0.2929, 0.9797], ["O", "4b", 0.4543, 0.1827, 0.3951]], "relaxed_in": "r²SCAN", "starting_structure": "a calculated one from the Materials Project"}, "ground_state": {"method": "r²SCAN", "program": "dft", "energy_above_hull_meV_per_atom": 11, "magnetic_order": "none"}, "notes_on_the_results": {"notes": ["By Löwdin's projections, Bi11's p orbital along the axis of Vzz holds 0.74 electrons, and the two across it 0.51 each on average; Bi2's p orbital along the axis of Vzz holds 0.74 electrons, and the two across it 0.49 each on average; Bi8's p orbital along the axis of Vzz holds 0.64 electrons, and the two across it 0.50 each on average. These counts move charge from anions to cations, so they compare only between sites with like neighbours, and to about 0.03 electron. In our tests such counts followed large changes of a gradient, but not always those of about 10%.", "Where the asymmetry is near 1, Vzz's sign and axis say little.", "The remaining notes are on the crystal's structure and ground state.", "The crystal's relaxation moved far from the starting structure.", "The ground state's band edges weren't searched for again with spin–orbit coupling, so its gap with that may be too wide.", "Without spin–orbit coupling, a wide gap in r²SCAN of an oxide of Bi is typically within about 10% of the measured edge of absorption."]}, "run_times": {"this_property": ["r²SCAN single point with electric field gradients (70 atoms, 48 k-points, 800 eV cutoff): 4.5 min on 16 vCPUs (AMD EPYC).", "r²SCAN single point (70 atoms, 48 k-points): 2.4 min on 16 vCPUs (Intel Xeon).", "Together these used 1.8 vCPU-hours."]}}